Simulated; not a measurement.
{"formula": "MoGeAs", "space_group": "C2/m", "property": "plasma frequency and Fermi velocity", "method": {"name": "r²SCAN", "program": "The DFT code and BoltzTraP2 26.3.1", "known_error": "In our tests on 28 metals, its plasma frequencies missed the measured ones by 13% in the median and were mostly too high, most of all in the magnets Fe and FeSn, at 1.7 and 2.6 times the measured."}, "notes": ["BoltzTraP2 interpolated the bands from 4285 irreducible k-points. The sums over the Fermi surface are at 300 K, without spin–orbit coupling. The plasma frequency is Drude's, unscreened. All electrons are taken to have one mean free path λ, which isn't calculated. Correlations that make electrons heavier are left out."], "caution": "Some of these results are doubtful; see the notes after them.", "structure": {"cell": {"a": 9.211, "b": 3.284, "c": 7.697, "beta": 119.68}, "sites": [["Mo", "4i", 0.1542, 0, 0.2022], ["Ge", "4i", 0.3938, 0, 0.0985], ["As", "4i", 0.1451, 0, 0.5366]], "relaxed_in": "r²SCAN", "starting_structure": "a calculated one from the Materials Project"}, "values": {"plasma_frequency_eV": 1.11, "rms_fermi_velocity_1e5_m_per_s": 2.72, "resistivity_times_mean_free_path_1e-16_ohm_m2": 119, "lowest_plasma_frequency_eV": 0.86, "highest_plasma_frequency_eV": 1.36, "resistivity_times_mean_free_path_along_best_axis_1e-16_ohm_m2": 84.0, "resistivity_times_mean_free_path_along_worst_axis_1e-16_ohm_m2": 183}, "ground_state": {"method": "r²SCAN", "program": "dft", "energy_above_hull_meV_per_atom": 55, "magnetic_order": "none"}, "notes_on_the_results": {"notes": ["The plasma frequency is 1.36 eV at 13° from the normal to the bc plane, 1.06 along b and 0.86 at 13° from c, with a root mean square of 1.11. On their own k-mesh, these sums have 0.11 states per eV and atom at the Fermi level.", "The resistivity times λ is 84.0 × 10⁻¹⁶ Ω m² at 14° from the normal to the bc plane, 128 along b and 183 at 14° from c, with a harmonic mean of 119.", "In this method it has few carriers, whose number rests on a slight overlap of the bands, so these figures are only rough."]}, "run_times": {"this_property": ["r²SCAN single point with band energies, 8 runs (6 atoms, 480 k-points): from 8 s (bands at 221 k-points) to 18 s (bands at 2,142 k-points) on 16 vCPUs (AMD EPYC), summing to 92 s.", "BoltzTraP2, band interpolation and Boltzmann transport, 3 runs (6 atoms, 5 bands): from 3 s (221 irreducible k-points) to 9 s (1,566 irreducible k-points) on 4 vCPUs (AMD EPYC), summing to 15 s.", "BoltzTraP2, band interpolation and Boltzmann transport (6 atoms, 5 bands, 4,285 irreducible k-points): 70 s on 32 vCPUs (AMD EPYC).", "Together these used 63 vCPU-minutes."]}}